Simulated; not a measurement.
{"formula": "Pd4PtCu", "space_group": "P2/m", "property": "orbital make-up of the electronic states", "method": {"name": "r²SCAN, with Löwdin's projections of the states", "program": "our DFT code", "known_error": "In our tests on 61 crystals, our DFT code and VASP agreed within 0.05 eV on a centre and 1 point on a share nine times in ten, but another choice of orbitals often changes a share by 10 to 60% of itself, and typically moves a centre by 0.1 eV, or by 0.3 for an early metal's d and 0.7 for a metal's p."}, "notes": ["Our DFT code projects the states on free atoms' orbitals, made orthogonal by Löwdin's method, and our own script averages over energy, so counts and shares are approximate.", "A shell's centre is the mean energy of the middle 80% of its filled states, over all its element's atoms, and its marks are the means around their 10% and 90% points. Its count includes its share of the bonds, so a formally empty shell has one too.", "Energies are from the Fermi level, and states are counted down to −12 eV. A shell may have gaps between its marks, so its centre is a mean and needn't be a level. Weight in a distant band can pull a mark far out, and the centre too.", "Densities of states are of both spins, and are converged to about 5%, except beside narrow peaks and in dips. Those at the Fermi level are averaged over about 0.1 eV, so beside a steep edge they take in its tail.", "The rest of the states lies in shells that aren't named, such as most elements' outer s, or in no orbital, as between the atoms. Most metals' empty p shells aren't projected on, so their neighbours' counts and shares take in part of that weight.", "These states are calculated without spin–orbit coupling, which would split Pt 5d."], "caution": "The crystal's structure or ground state is in some doubt; see the notes after the results.", "structure": {"cell": {"a": 4.74, "b": 2.747, "c": 6.676, "beta": 90.2}, "sites": [["Pd", "2m", 0.3347, 0, 0.3286], ["Pd", "2n", 0.1694, 0.5, 0.6716], ["Pt", "1a", 0, 0, 0], ["Cu", "1e", 0.5, 0.5, 0]], "relaxed_in": "r²SCAN", "starting_structure": "a calculated one from the Alexandria database"}, "values": {"filled_shells": {"Pd 4d": {"electrons_per_atom": 9.3, "centre_eV": -2.65, "lower_mark_eV": -4.8, "upper_mark_eV": -0.5}, "Pt 5d": {"electrons_per_atom": 9.0, "centre_eV": -3.12, "lower_mark_eV": -5.3, "upper_mark_eV": -0.6}, "Cu 3d": {"electrons_per_atom": 9.8, "centre_eV": -1.99, "lower_mark_eV": -3.7, "upper_mark_eV": -0.7}}, "states_at_the_fermi_level_per_eV_per_atom": 1.19, "mean_states_per_eV_per_atom_in_ranges_from_the_fermi_level": {"−1.5 to 0 eV": 1.78, "−0.3 to 0 eV": 1.45, "0 to 0.3 eV": 0.92, "0 to 1.5 eV": 0.43}, "shares_at_the_fermi_level_percent": {"Pd 4d": 71, "Pt 5d": 19, "Cu 3d": 4, "the rest": 6}, "states_at_the_fermi_level_per_eV_per_atom_of_its_element": {"Pd 4d": 1.27, "Pt 5d": 1.33, "Cu 3d": 0.3}}, "ground_state": {"method": "r²SCAN", "program": "our DFT code", "energy_above_hull_meV_per_atom": 13, "magnetic_order": "ferromagnetic", "kind_of_order_is_decided_in_this_method": false}, "notes_on_the_results": {"notes": ["Within 1.5 eV of the Fermi level the density of states, per eV and atom and averaged over about 0.1 eV, is highest (2.13) at the lower end of that range. Within 1.5 eV of the Fermi level it is lowest (0.26) at +0.95 eV.", "The remaining notes are on the crystal's structure and ground state.", "The magnetic order is undecided, since the lowest states are too close to rank with confidence. DFT often gives a metal weak moments that the real one lacks, so this one's may not be real.", "Spin–orbit coupling takes the ground state's largest spin moment from 0.24 to 0.16 μB."]}, "run_times": {"this_property": ["Our DFT code, r²SCAN single point with density of states (6 atoms, 624 k-points, 3,360-point k-mesh for the density of states, spin-polarised): 75 s on 16 vCPUs (AMD EPYC)."]}}